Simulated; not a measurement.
{"formula": "Li3MnZr2Se6", "space_group": "C2/m", "property": "electric field gradients and quadrupole couplings", "method": {"name": "r²SCAN", "program": "dft", "known_error": "In our tests on 74 crystals, none a known magnet or with a U, 83 quadrupole couplings lay typically 10% from the measured ones, but small ones can be far off, and in four salts with nearly degenerate d orbitals Fe's Mössbauer splittings were mostly 1.6 to 3 times too large."}, "notes": ["The gradients are for atoms at rest. Vzz is the tensor's principal value of largest size. A coupling is the size of eQVzz/h, for the isotope's tabulated quadrupole moment Q (Stone, IAEA, INDC(NDS)-0833, 2021). A site's number counts its element's sites in the structure's order.", "The gradients are those of the magnetic state, whose order, uneven filling of the orbitals or slight distortion can give a site a gradient or an asymmetry that the structure's symmetry forbids. Where it makes a site's atoms differ, the largest is given. An NQR line leaves out the hyperfine field of that order, which would split it.", "The remaining notes are on the crystal's structure and ground state.", "Without a U, r²SCAN can turn an insulating sulfide or selenide with moments into a metal, as r²SCAN did GaV₄S₈ in our tests, though most such metals had no gap in HSE06 either.", "r²SCAN can give a metal moments that are too large, or that the real one lacks, and can choose the wrong order."], "caution": "Some of these results are doubtful; see the notes after them.", "values": {"sites": {"Li1": {"Vzz_1e21_V_per_m2": -0.02}, "Li2": {"Vzz_1e21_V_per_m2": 0.01}, "Mn": {"Vzz_1e21_V_per_m2": -0.58, "asymmetry": 0.31, "Vzz_axis": "at 50° to its shortest bond (to Se)", "isotope": "55Mn", "quadrupole_coupling_size_MHz": 4.63, "highest_NQR_line_MHz": 1.36}, "Zr": {"Vzz_1e21_V_per_m2": -1.62, "asymmetry": 0.12, "isotope": "91Zr", "quadrupole_coupling_size_MHz": 6.89, "highest_NQR_line_MHz": 2.06}, "Se1": {"Vzz_1e21_V_per_m2": 1.21, "asymmetry": 0.7}, "Se2": {"Vzz_1e21_V_per_m2": 1.14, "asymmetry": 0.39}}}, "structure": {"cell": {"a": 6.628, "b": 11.468, "c": 6.826, "beta": 108.89}, "sites": [["Li", "2a", 0, 0, 0], ["Li", "4g", 0, 0.3312, 0], ["Mn", "2d", 0, 0.5, 0.5], ["Zr", "4h", 0, 0.1656, 0.5], ["Se", "4i", 0.2486, 0, 0.7464], ["Se", "8j", 0.2483, 0.3331, 0.7442]], "relaxed_in": "r²SCAN", "starting_structure": "a calculated one from the Alexandria database"}, "ground_state": {"method": "r²SCAN", "program": "dft", "energy_above_hull_meV_per_atom": 25, "magnetic_order": "antiferromagnetic"}, "notes_on_the_results": {"notes": ["By Löwdin's projections, Mn's d orbitals hold 5.40 electrons, and dxy + dx²−y² − (dxz + dyz)/2 − dz² is −0.02, with z along the axis of Vzz. These counts move charge from anions to cations, so they compare only between sites with like neighbours, and to about 0.03 electron. A positive imbalance makes Vzz more positive, but uneven p orbitals, which aren't counted, often outweigh it.", "At Li1, Li2, Zr, Se1 and Se2, a coarser mesh of k-points may change the gradient by up to a quarter, or by 0.04 × 10²¹ V/m² where it is small.", "At Li1 the asymmetry comes out as 0.03, and 7Li's coupling and highest NQR line as 0.02 and 0.01 MHz. Only Vzz is given as a value, and it shows only that the gradient is near zero, since in a metal so small a one may be mostly the k-mesh's noise.", "At Li2 the asymmetry comes out as 0.50, and 7Li's coupling and highest NQR line as 0.011 and 0.006 MHz. Only Vzz is given as a value, and it shows only that the gradient is near zero, since in a metal so small a one may be mostly the k-mesh's noise.", "The remaining notes are on the crystal's structure and ground state.", "The ground state's Fermi level lies about 0.5 eV above a gap of about 0.7 eV, with 2 electrons between them for every 24 atoms."]}, "run_times": {"this_property": ["r²SCAN single point with electric field gradients, 2 runs (24 atoms, spin-polarised): 82 s (192 k-points) and 2.7 min (384 k-points) on 16 vCPUs (Intel Xeon).", "r²SCAN single point (24 atoms, 225 k-points, spin-polarised): 81 s on 16 vCPUs (Intel Xeon).", "Together these used 87 vCPU-minutes."]}}